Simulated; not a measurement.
{"formula": "Hf2CuGe2", "space_group": "C2/m", "property": "Bader charges", "method": {"name": "r²SCAN, with Bader's analysis of the density", "program": "our DFT code", "known_error": "In our tests on over 100 crystals, our DFT code's and VASP's mean charges of an element differed by 0.01 e in the median, and by about 0.3 e at most, in perchlorates, where our DFT code's match a calculation with all the electrons."}, "notes": ["Sites are numbered by element in the order of the structure's list, and are given only where an element's atoms differ by 0.05 e or more.", "A Bader charge is not an oxidation state: in a salt it's usually smaller, and in an alloy it also counts how the atoms share the space.", "Our own script averages the atoms' charges, and gives any maximum of the density on a bond between two like atoms of a non-metal or metalloid to those atoms.", "Electrons between the atoms, as in an electride, count as an atom's unless the density has a maximum there.", "The values leave out spin–orbit coupling."], "values": {"mean_charges_e": {"Hf": 1.41, "Cu": -0.54, "Ge": -1.14}, "charges_of_unlike_sites_e": {"Ge1": -0.88, "Ge2": -1.4}, "mean_basin_volumes_Å3": {"Hf": 15.2, "Cu": 14.0, "Ge": 19.6}}, "structure": {"cell": {"a": 10.088, "b": 3.846, "c": 9.663, "beta": 117}, "sites": [["Hf", "4i", 0.0113, 0, 0.1766], ["Hf", "4i", 0.193, 0, 0.6082], ["Cu", "4i", 0.2951, 0, 0.1637], ["Ge", "4i", 0.3536, 0, 0.9364], ["Ge", "4i", 0.4667, 0, 0.6114]], "relaxed_in": "r²SCAN", "starting_structure": "a calculated one from the Alexandria database"}, "ground_state": {"method": "r²SCAN", "program": "our DFT code", "energy_above_hull_meV_per_atom": 21, "magnetic_order": "none"}, "run_times": {"this_property": ["Our DFT code, r²SCAN single point with Bader charges (10 atoms, 540 k-points): 25 s on 16 vCPUs (AMD EPYC)."]}}